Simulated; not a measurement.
{"formula": "Tl3LaPu2S6", "space_group": "C2/m", "property": "orbital make-up of the electronic states", "method": {"name": "r²SCAN+rVV10, with Löwdin's projections of the states", "program": "our DFT code", "known_error": "In our tests on 61 crystals, our DFT code and VASP agreed within 0.05 eV on a centre and 1 point on a share nine times in ten, but another choice of orbitals often changes a share by 10 to 60% of itself, and typically moves a centre by 0.1 eV, or by 0.3 for an early metal's d and 0.7 for a metal's p."}, "notes": ["Our DFT code projects the states on free atoms' orbitals, made orthogonal by Löwdin's method, and our own script averages over energy, so counts and shares are approximate.", "A shell's centre is the mean energy of the middle 80% of its filled states, over all its element's atoms, and its marks are the means around their 10% and 90% points. Its count includes its share of the bonds, so a formally empty shell has one too.", "Energies are from the valence-band top, and states are counted down to −12 eV, or −17 for Tl 6s, Tl 6p, La 5d, Pu 6d and S 3p. A shell may have gaps between its marks, so its centre is a mean and needn't be a level. Weight in a distant band can pull a mark far out, and the centre too.", "In reality the 5f states of Pu are much changed by spin–orbit coupling and by correlation, which are left out, so their figures are only a rough guide.", "The shares of the highest filled and the lowest empty state are means over any states that are degenerate with them. Those within 0.3 eV can differ, since a flatter band nearby can outweigh that state.", "The rest of the states lies in shells that aren't named, such as most elements' outer s, or in no orbital, as between the atoms. Most metals' empty p shells aren't projected on, so their neighbours' counts and shares take in part of that weight.", "The d shells of La and Pu are wide enough to take in part of the neighbours' states, so their weight in the filled states can be too high.", "The f shell of La is empty in the free atom, so its count is mixed in from other states, and its weight in the filled states depends much on the projection.", "These states are calculated without spin–orbit coupling, which would split Tl 6p.", "The remaining notes are on the crystal's structure and ground state.", "A partly filled 5f shell has several states in r²SCAN, and a calculation can end in one that is up to 0.1 eV per atom above the lowest, with another gap and another ranking of the magnetic orders.", "r²SCAN puts the filled 5f levels of plutonium too high and the empty ones too low, so the real gap may be much wider than r²SCAN's. The ground state leaves out spin–orbit coupling, which may narrow or close its gap.", "r²SCAN+rVV10 can choose the wrong magnetic order, or give one to a crystal that really has none."], "caution": "The crystal's structure or ground state is in some doubt; see the notes after the results.", "structure": {"cell": {"a": 7.212, "b": 12.459, "c": 7.739, "beta": 108.01}, "sites": [["Tl", "2a", 0, 0, 0], ["Tl", "4g", 0, 0.3343, 0], ["La", "2d", 0, 0.5, 0.5], ["Pu", "4h", 0, 0.1667, 0.5], ["S", "4i", 0.2255, 0, 0.702], ["S", "8j", 0.2394, 0.3289, 0.705]], "relaxed_in": "r²SCAN+rVV10", "starting_structure": "a calculated one from the Alexandria database"}, "values": {"filled_shells": {"Tl 6s": {"electrons_per_atom": 1.9, "centre_eV": -4.74, "lower_mark_eV": -6.2, "upper_mark_eV": -1.6}, "Tl 6p": {"electrons_per_atom": 0.9, "centre_eV": null, "lower_mark_eV": null, "upper_mark_eV": -2.2}, "La 5d": {"electrons_per_atom": 1.7, "centre_eV": null, "lower_mark_eV": null, "upper_mark_eV": -1.6}, "La 4f": {"electrons_per_atom": 0.2, "centre_eV": -2.11, "lower_mark_eV": -3.6, "upper_mark_eV": -0.8}, "Pu 6d": {"electrons_per_atom": 2.0, "centre_eV": null, "lower_mark_eV": null, "upper_mark_eV": -2.0}, "Pu 5f": {"electrons_per_atom": 5.3, "centre_eV": -0.58, "lower_mark_eV": -2.1, "upper_mark_eV": 0.0}, "S 3p": {"electrons_per_atom": 4.6, "centre_eV": -2.75, "lower_mark_eV": -4.3, "upper_mark_eV": -1.6}}, "shares_within_0.3_eV_of_the_valence_band_top_percent": {"Pu 5f": 93, "S 3p": 4, "La 5d": 1, "Pu 6d": 1, "the rest": 1}, "shares_within_0.3_eV_of_the_conduction_band_bottom_percent": {"Pu 5f": 85, "S 3p": 6, "Tl 6p": 3, "La 5d": 2, "Pu 6d": 2, "La 4f": 1, "the rest": 2}, "shares_of_the_highest_filled_state_percent": {"Pu 5f": 96, "S 3p": 3}, "shares_of_the_lowest_empty_state_percent": {"Pu 5f": 88, "S 3p": 3, "La 5d": 3, "Tl 6p": 3, "Pu 6d": 1, "the rest": 1}}, "ground_state": {"method": "r²SCAN+rVV10", "program": "our DFT code", "energy_above_hull_meV_per_atom": 4, "magnetic_order": "antiferromagnetic"}, "notes_on_the_results": {"notes": ["Part of Tl 6p lies far down, among the s bands, which pull its lower mark down to −12.4 eV, and can pull its centre too, which comes out at −4.59 eV, so neither is given as a value.", "Part of La 5d lies far down, among the s bands, which pull its lower mark down to −11.9 eV, and can pull its centre too, which comes out at −3.94 eV, so neither is given as a value.", "Part of Pu 6d lies far down, among the s bands, which pull its lower mark down to −12.6 eV, and can pull its centre too, which comes out at −5.04 eV, so neither is given as a value.", "The remaining notes are on the crystal's structure and ground state.", "The ground state's moments on plutonium are the spins alone, without the orbital moments that spin–orbit coupling brings. The real moments on plutonium, and their order, may be quite different, or they may vanish."]}, "run_times": {"this_property": ["Our DFT code, r²SCAN+rVV10 single point with density of states (48 atoms, 36 k-points, 200-point k-mesh for the density of states, spin-polarised): 19 min on 16 vCPUs (Intel Xeon)."]}}